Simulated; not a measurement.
{"formula": "BaNb2O6", "space_group": "C222_1", "property": "point defect", "of": {"defect": "Ba vacancy", "site": ["Ba", "4b", 0, 0.6304, 0.25]}, "method": {"name": "r²SCAN supercell at one k-point, searched from several starting structures in PBEsol, corrected for its size, and set against HSE06's band edges", "program": "VASP 6.6.1, with our DFT code for the band edges and the permittivity, and pydefect 0.10.1 for the correction", "known_error": "This sort of defect wasn't checked systematically, but donors' levels deeper than 0.1 eV were 0.4 eV from measured ones on average, and anion vacancies' 0.6 eV; formation energies were 0.5 eV off for Schottky and Frenkel pairs, nearly all in halides, and a like calculation of neutral oxygen vacancies was 0.8 eV off."}, "notes": ["Each charge's spin was chosen at a k-point that splits degenerate levels, and in PBEsol unless another came close there, so a higher one may be the true one. Only the nearest neighbours are listed, so longer bonds may be left out.", "The remaining notes are on the crystal's structure and ground state.", "A real form can lie above another if it is made at high pressure or temperature. DFT can also misrank two forms, as r²SCAN puts rutile above anatase, and hcp Co above bcc.", "In a wide-gap oxide of Ti, V, Nb, Ta, Mo or W, the gap in r²SCAN is typically 0 to 15% below the measured edge of absorption, by our tests."], "caution": "Some of these results are doubtful; see the notes after them.", "structure": {"cell": {"a": 7.821, "b": 12.28, "c": 10.34}, "sites": [["Ba", "4b", 0, 0.0735, 0.25], ["Ba", "4b", 0, 0.6304, 0.25], ["Nb", "8c", 0.2284, 0.3617, 0.0722], ["Nb", "8c", 0.2318, 0.1431, 0.9228], ["O", "4a", 0.1979, 0, 0], ["O", "4a", 0.8089, 0, 0], ["O", "8c", -0.0003, 0.3799, 0.4649], ["O", "8c", -0.0021, 0.1589, 0.6146], ["O", "8c", 0.2197, 0.201, 0.3914], ["O", "8c", 0.2147, 0.4189, 0.25], ["O", "8c", 0.2191, 0.2035, 0.1078]], "relaxed_in": "r²SCAN", "starting_structure": "a measured one from the Crystallography Open Database"}, "values": {"stable_charges": null, "transition_levels": null, "formation_energy_with_fermi_level_at_valence_band_top_eV": null, "formation_energy_with_fermi_level_in_mid_gap_eV": null}, "ground_state": {"method": "r²SCAN", "program": "our DFT code", "energy_above_hull_meV_per_atom": 7, "magnetic_order": "none"}, "notes_on_the_results": {"notes": ["Charges from +2 to −2 were calculated, in a supercell of 108 atoms whose images lie 10.3 Å apart. There, at one mean-value k-point, away from Γ, VASP relaxed 43 defect structures with PBEsol, and then, with r²SCAN, the best at each charge that the defect held. A relaxation stops, often at its first step in the second functional, once it is predicted to gain under 4 meV more in the first or 8 meV in the second, and that gain is counted. One that runs out of steps may have up to 50 meV left. The size correction (after Kumagai and Oba) uses a static permittivity of 25 to 64 by axis. Of two sites it is on the one that is lowest at a charge of −2, by 0.01 eV in PBEsol. Its other charges were started only there, and on another site its levels may differ.", "The band edges are HSE06's, by our DFT code, 4.4 eV apart. Aligned by the mean electrostatic potential, HSE06's valence-band top lies 0.71 eV below r²SCAN's, and its conduction-band bottom 0.33 eV above r²SCAN's, whose gap is 3.40 eV with the supercell's settings. Unless it is said below, a deep level stays put while those edges move, so its depth changes by that edge's shift.", "The defect's levels aren't settled, since the perfect crystal itself gains by the distortion that the defect sets off.", "What follows is what came out all the same, and none of it is settled. Started from the distortion around one of the defect's states, the perfect supercell falls by 0.44 eV in PBEsol, and each state's energy may hold a gain of that kind. As the Fermi level rises through the gap, the defect's charge goes from +2 to +1, then −2. (+2/+1) lies 1.17 eV above the valence-band top and 3.27 eV below the conduction-band bottom. (+1/−2) lies 1.85 eV above the valence-band top and 2.60 eV below the conduction-band bottom. It takes more than one electron at once (negative U), and there the charge 0 lies 0.10 eV higher and −1 lies 1.10 eV higher.", "At a charge of −2, its 10 nearest O (at first 2.77 to 3.09 Å away) move about 0.1 Å outwards. At a charge of +1, with one unpaired electron and 92% of the atoms' spin on two O, its 10 nearest O (at first 2.77 to 3.09 Å away) move by up to 0.1 Å outwards and 0.2 Å inwards, and two O have formed a bond of 1.35 Å. At a charge of +2, with two unpaired electrons and 88% of the atoms' spin on two O, one O atom nearby moves 1.0 Å towards the site, and then has 1 O at 1.23 Å, while one other O atom moves 0.9 Å towards the site.", "Formation energy, not settled: 1.36 eV with the Fermi level in mid-gap (−0.91 eV at the valence-band top and −3.08 eV at the conduction-band bottom), under the conditions of growth that favour the defect most, with a chemical potential, counted from the element at 0 K, of −6.70 eV for Ba, in equilibrium with O₂ gas at 1000 K and 1 bar and solid Nb₂O₅ from the Materials Project. Under the conditions that favour it least, it costs 3.28 eV more. Where the energy is below zero, the defect would form until it had moved the Fermi level.", "At a charge of +1 the defect can capture an electron from the conduction-band bottom, which frees 2.50 eV. Its luminescence isn't settled, since its levels aren't, so these numbers are only for information. The atoms then move, by 4.8 amu^½ Å in mass-weighted distance, and give 1.34 eV to phonons, so the emission peaks at 1.16 eV. Of that relaxation, 0.28 eV is the correction for the cell's size, mostly for the ions' polarisation beyond it. The motion and its forces are only those within the cell. By the forces that set off that motion, the phonons' mean energy is 69 meV, and so the Huang–Rhys factor is 19. That makes the band 0.72 eV wide at half its height in the cold, and 0.77 eV at 300 K. The two states' parabolas cross 0.25 eV up, which is the classical barrier to capture without light. Any error in HSE06's gap passes into these energies. This capture is at the level (+1/0), 1.95 eV above the valence-band top and 2.50 eV below the conduction-band bottom. That isn't among the levels above, since the state at a charge of 0 misses being stable by 0.10 eV where it comes nearest. In that state, its 10 nearest O (at first 2.77 to 3.09 Å away) move by up to 0.2 Å outwards and 0.1 Å inwards, and two O have formed a bond of 1.47 Å.", "At a charge of 0 or above, the vacancy's holes can bond the anions around it in many ways. So further starting structures brought those anions together, or moved one towards the empty site. The most promising new structures, if any, were also relaxed in r²SCAN, and count where it finds them clearly lower. A still lower one isn't ruled out. Not every starting structure settled in the search for a distortion that traps a hole at a charge of −2, so a lower state at a charge of −1 may have been missed.", "These further numbers aren't settled. At a charge of −1 the search for a trapped hole found one that is bound by 1.22 eV, but without the hole that structure relaxes in PBEsol to 0.21 eV below the counted one at −2. The distortion that traps the hole costs 1.32 eV, so that its light would peak at 1.91 eV.", "The remaining notes are on the crystal's structure and ground state.", "The crystal lies 7 meV per atom above another structure of this formula, a measured one (COD 1534920) in space group P2_1/c."]}, "run_times": {"this_property": ["Our DFT code, r²SCAN single point (36 atoms, 24 k-points): 48 s on 4 vCPUs (Intel Xeon Platinum 8488C).", "Our DFT code, HSE06 single point with band energies (36 atoms, 16 k-points, bands at 4 k-points): 4.8 min on 16 vCPUs (AMD EPYC).", "Our DFT code, r²SCAN single point with band energies (36 atoms, 48 k-points, bands at 4 k-points): 3 s on one H100 GPU.", "Our DFT code, r²SCAN DFPT Γ-point phonons, permittivity and Born charges with their ground state (36 atoms, 24 k-points, further k-points of its own for the field's response): 3.8 min on 16 vCPUs (AMD EPYC).", "Our DFT code, r²SCAN DFPT Γ-point phonons with their ground state (36 atoms, 96 k-points): 6.4 min on 16 vCPUs (AMD EPYC).", "pydefect, finite-size charge corrections, 41 runs: 2 to 12 s each on 4 vCPUs, summing to 2.8 min.", "Its runs, timed or not, include those on the perfect crystal, and any on an element, but not those behind its hull of competing phases."]}}